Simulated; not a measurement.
{"formula": "Sn2P2Se6", "space_group": "P2_1/c", "property": "the gap and the moments in a hybrid functional", "method": {"name": "a hybrid functional, starting from the crystal as relaxed in r²SCAN+rVV10", "program": "dft", "settings": {"hybrid": "r2SCAN0"}, "run_in": "r²SCAN0", "as_run": ["The DFT code calculated the crystal as relaxed in r²SCAN+rVV10, with no atom moved, in r²SCAN0, which has 25% exact exchange at every range, with the rest of exchange and correlation from r²SCAN."], "in_general": "Bands and any moments are made self-consistent in the hybrid from the ground state's magnetic order, with atoms held and without spin–orbit coupling. The less a crystal screens, the more exact exchange it needs. In our tests against 125 nonmagnetic solids' measured gaps, HSE06 was mostly nearer where PBE0 gave under 5 eV, which averaged 0.5 too wide. PBE0 was nearer above. Beyond 6.5 eV both fell short. The DFT code gives the levels and the moments, and our own scripts find the band edges among them."}, "notes": ["The DFT code calculated the crystal as relaxed in r²SCAN+rVV10, with no atom moved, in r²SCAN0, which has 25% exact exchange at every range, with the rest of exchange and correlation from r²SCAN."], "values": {"band_gap_by_r²SCAN0_in_eV": 2.51}, "structure": {"cell": {"a": 6.852, "b": 7.673, "c": 11.909, "beta": 124.36}, "sites": [["Sn", "4e", 0.2482, 0.128, 0.2891], ["P", "4e", 0.1224, 0.6062, 0.0673], ["Se", "4e", 0.1048, 0.1881, 0.9412], ["Se", "4e", 0.2912, 0.6985, 0.9646], ["Se", "4e", 0.3783, 0.0065, 0.7669]], "relaxed_in": "r²SCAN+rVV10", "starting_structure": "a measured one from the Crystallography Open Database"}, "notes_on_the_results": {"notes": ["Band gap (r²SCAN0): 2.51 eV, indirect, from a point near k = (0, 0.3, 0) to a point near k = (0.42, 0.03, −0.76). The least direct gap is 2.69 eV, at a point near k = (0.43, 0.02, −0.7). r²SCAN+rVV10's own gap is 1.36 eV, and its least direct gap is 1.50 eV. Here k is in the reciprocal axes of the conventional cell."]}, "run_times": {"this_calculation": ["r²SCAN0 single point with band energies (20 atoms, 36 k-points, bands at 12 k-points): 97 s on 32 vCPUs (AMD EPYC)."]}}